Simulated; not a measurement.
{"formula": "Rb2PdSe2", "space_group": "Immm", "property": "band gap", "method": {"name": "HSE06, without phonons or spin–orbit coupling, but for the values that name the coupling", "program": "dft", "known_error": "In our tests on nine compounds of Pd, Pt or Ir without moments, none an oxide, fluoride or chloride, HSE06 missed the measured gap by 0.3 eV on average, either way."}, "notes": ["HSE06's band edges were sought on its k-mesh, at points where the ground state's bands lie at or near their edges, and where its own levels pointed to a narrower gap. So a place that symmetry doesn't fix is usually taken from those bands, and is only rough.", "Coordinates of k are in the reciprocal axes of the conventional cell."], "caution": "The crystal's structure or ground state is in some doubt; see the notes after the results.", "structure": {"cell": {"a": 3.786, "b": 7.589, "c": 10.032}, "sites": [["Rb", "4i", 0, 0, 0.3054], ["Pd", "2b", 0, 0.5, 0.5], ["Se", "4g", 0, 0.2147, 0]], "relaxed_in": "r²SCAN+rVV10", "starting_structure": "a calculated one from the Materials Project"}, "values": {"band_gap_eV": 1.83, "gap_type": "indirect", "valence_top_at": "Γ", "conduction_bottom_at": "near k = (0.26, 0.52, 0.04)", "least_direct_gap_eV": 2.48, "least_direct_gap_at": "near k = (0.26, 0.52, 0.04)", "band_gap_with_spin_orbit_eV": 1.82}, "ground_state": {"method": "r²SCAN+rVV10", "program": "dft", "energy_above_hull_meV_per_atom": 0, "band_gap_eV": 1.12, "magnetic_order": "none"}, "notes_on_the_results": {"notes": ["The gap with spin–orbit coupling is HSE06's, less the 0.01 eV that the coupling takes from the gap in r²SCAN on this structure.", "The remaining notes are on the crystal's structure and ground state.", "Learned potentials relaxed some other structures of this formula and put them higher, and DFT didn't calculate them, so one may still be lower."]}, "run_times": {"this_property": ["HSE06 single point with band energies (5 atoms, 135 k-points, bands at 9 k-points): 21 s on 16 vCPUs (AMD EPYC).", "r²SCAN single point, 2 runs (5 atoms): 4 s (72 k-points) and 6 s (288 k-points) on 4 vCPUs (AMD EPYC).", "r²SCAN single point with band energies, 4 runs (5 atoms, 72 k-points): from 5 s (bands at 44 k-points) to 8 s (bands at 78 k-points) on 4 vCPUs (AMD EPYC), summing to 25 s.", "r²SCAN+SOC single point with band energies (5 atoms, 72 k-points, with a search for the band edges over many further k-points): 7 s on 16 vCPUs (AMD EPYC).", "Together these used 9.8 vCPU-minutes.", "Of these, the runs added for a study of the band edges with spin–orbit coupling (methods run: r²SCAN, r²SCAN+SOC) used 4.2 vCPU-minutes.", "A calculation may also rest on runs that weren't added for it."]}}